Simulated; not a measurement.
{"formula": "RbCoF4", "space_group": "P-1", "property": "relaxed structure and formation energy", "method": {"name": "r²SCAN+U (U = 2.3 eV on Co)", "program": "dft", "known_error": "On oxides and halides with a U in our tests, it missed measured formation enthalpies by 0.03 eV per atom and volumes by 1% on average. Its competing phases and elements may have used any of our builds. Put on one zero, their energies agreed within 0.13 meV per atom in nine of ten, but about one magnetic run in fifty ended in another state."}, "notes": ["A learned potential took the relaxation's first steps, and DFT finished it. No distortion of lower symmetry was looked for, except any that an order of spins or orbitals brings, so the crystal may be unstable against one.", "The hull is built from a list of measured and predicted phases of these elements, in the same method. Most of those were relaxed by a learned potential and then loosely by DFT, which in a few left the potential's cell as it was.", "The energies of the metals with a U, and of O₂, F₂ and Cl₂, each have a shift that is fitted to measured formation enthalpies.", "In our tests on fluorides of Cr and Co, the method favoured the metal's higher valence by about 0.2 eV per metal atom, which bears on the energy above the hull.", "A label such as F1 counts that element's sites, in the structure's order.", "The formation energy is relative to bcc Rb, Co's fitted energy and F₂'s fitted energy.", "Its gap is called direct or indirect in the zone of the magnetic cell, which is twice as large as the crystal's primitive cell and folds its bands.", "In our tests on five chlorides and bromides, the gap in r²SCAN with a U was up to 1.5 eV too narrow. We have tested no fluoride, whose gap may be several eV too narrow.", "r²SCAN+U can choose the wrong magnetic order, or give one to a crystal that really has none."], "caution": "Some of these results are doubtful; see the notes after them.", "values": {"formation_energy_eV_per_atom": -2.494, "energy_above_hull_meV_per_atom": 42, "band_gap_eV": 2.55, "gap_is_direct": true, "least_direct_gap_eV": 2.55, "density_g_per_cm3": 3.81, "volume_Å3_per_atom": 16.01, "magnetic_order": "antiferromagnetic", "kind_of_order_is_decided_in_this_method": true, "net_moment_μB_per_formula_unit": 0.0, "dimensions_of_bonding": 3, "is_polar": false, "nearest_neighbours_Å": {"Co–F": 1.8, "Rb–F": 2.87}, "neighbours": {"Rb": "10 F at 2.87 to 3.21 Å [1 more F at 3.85 Å]", "Co": "6 F at 1.80 to 2.04 Å [CoF₆ octahedron, uneven bonds, angles 78 to 98°]", "F1": "2 Co at 1.94 and 1.99 Å (102° apart) and 2 Rb at 3.06 and 3.21 Å", "F2": "1 Co at 1.86 Å and 3 Rb (1 at 2.87, 1 at 3.00 and 1 at 3.04 Å)", "F3": "2 Co at 1.94 and 2.04 Å (98° apart) and 2 Rb at 2.92 and 2.93 Å", "F4": "1 Co at 1.80 Å and 3 Rb (1 at 2.88, 1 at 3.01 and 1 at 3.05 Å)"}, "shortest_distances_of_other_pairs_Å": {"Co–Co": 3.01, "Rb–Co": 3.63, "Rb–Rb": 3.81}, "lowest_mixture_of_other_formulas": [{"formula": "RbCo2F7", "space_group": "P-1", "share_of_atoms": 0.556, "formation_energy_eV_per_atom": -2.378, "structure_is_from": "our own calculations"}, {"formula": "Rb2CoF5", "space_group": "P4/mmm", "share_of_atoms": 0.444, "formation_energy_eV_per_atom": -2.669, "structure_is_by_analogy": true}], "energy_above_that_mixture_meV_per_atom": 14}, "structure": {"cell": {"a": 4.96, "b": 6.375, "c": 7.119, "alpha": 67.41, "beta": 68.62, "gamma": 87.91}, "sites": [["Rb", "2i", 0.2237, 0.325, 0.3464], ["Co", "2i", 0.317, 0.1082, 0.8674], ["F", "2i", 0.0084, 0.0441, 0.153], ["F", "2i", 0.2249, 0.4011, 0.7366], ["F", "2i", 0.4277, 0.7947, 0.0219], ["F", "2i", 0.4114, 0.8824, 0.3865]], "relaxed_in": "r²SCAN+U (U = 2.3 eV on Co)", "before_relaxation": {"source": "a calculated one from the Alexandria database", "space_group": "P-1", "cell": {"a": 5.018, "b": 6.406, "c": 7.368, "alpha": 67.51, "beta": 70.54, "gamma": 87.32}, "sites": [["Rb", "2i", 0.2409, 0.3286, 0.3393], ["Co", "2i", 0.3068, 0.1068, 0.8717], ["F", "2i", 0.0124, 0.0553, 0.1437], ["F", "2i", 0.2147, 0.3996, 0.7358], ["F", "2i", 0.4329, 0.7946, 0.0229], ["F", "2i", 0.4343, 0.8883, 0.3718]]}}, "notes_on_the_results": {"notes": ["Through its 6 F, Co shares edges with 2 Co. That count leaves out Rb.", "The crystal lies 42 meV per atom above another structure of this formula, one built by analogy with a form of RbMnF₄, in space group Pbcm. That structure has a formation energy of −2.536 eV per atom and 14.8 Å³ per atom, and is listed with 24 atoms in its primitive cell. On its own mesh of k-points, that structure's gap is 2.7 eV in r²SCAN+U (a full calculation may find another magnetic order, and a gap that differs by about 1 eV).", "Occupations of the d shells' natural orbitals, out of 1 for each spin, with U = 2.3 eV on Co: Co, majority 1.00 × 3, 0.99 × 2 and minority 1.00, 0.31, 0.19, 0.14, 0.12.", "The electrons with a U may settle in several states, and this is the lowest that a search found in this cell."]}, "run_times": {"relaxation_and_ground_state": ["The learned potential PET-OMat, first guess at the structure, which DFT may not use (12 atoms): 11 s on 4 vCPUs (AMD EPYC).", "r²SCAN+U single point, 8 runs (12 atoms): from 9 s (48 k-points, light settings) to 34 s (60 k-points, spin-polarised) on 4 vCPUs (Intel Xeon), summing to 3.3 min.", "r²SCAN+U single point, 18 runs (spin-polarised): from 5 s (24 atoms, 18 k-points, light settings) to 43 s (24 atoms, 120 k-points) on 16 vCPUs, summing to 3.7 min.", "r²SCAN+U search for the lowest filling of the orbitals, 3 runs (spin-polarised, light settings): from 35 s (24 atoms, 8 k-points) to 67 s (12 atoms, 18 k-points) on 4 vCPUs (Intel Xeon), summing to 2.7 min.", "r²SCAN+U relaxation, 4 runs: from 6 s (12 atoms, 48 k-points, 8 steps) to 37 s (24 atoms, 36 k-points, spin-polarised, 7 steps) on 16 vCPUs, summing to 89 s.", "r²SCAN+U single point with band energies, 2 runs (24 atoms, 120 k-points, spin-polarised): 40 s (bands at 83 k-points) and 1.8 min (bands at 125 k-points) on 16 vCPUs.", "Together these used 2.5 vCPU-hours."]}}